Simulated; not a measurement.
{"formula": "Ba2CuMn(P2O7)2", "space_group": "P1", "property": "surface energy and band edges", "of": {"face": "(0 1 0)", "terminations": ["O, with O at 0.72 Å and O at 0.99 Å beneath it as cut", "O, with O at 0.87 Å and O at 1.00 Å beneath it as cut"]}, "method": {"name": "r²SCAN+U (U = 1.7 eV on Mn) on a slab", "program": "dft"}, "notes": ["The cut parts a slightly buckled plane of atoms, and a face that ends in the whole plane can have very different values.", "The cut breaks 9.9 Ba–O (2.68 to 2.82 Å) bonds per nm², for the two new faces together.", "The slab's two sides differ, so its energy and stress are their means, and any pair of numbers is in the order of the terminations.", "With a U, the d or f electrons at a face may have several states, and no other was sought.", "The slab is bare and stoichiometric. A learned potential (PET-OMat) chose its cut.", "The remaining notes are on the crystal's structure and ground state.", "r²SCAN binds monovalent Cu in oxides too weakly against divalent Cu and the metal, by about 0.1 eV for each Cu atom in our test against measurement. So it makes Cu₂O unstable against CuO and Cu, though the real one is stable.", "r²SCAN+U can choose the wrong magnetic order, or give one to a crystal that really has none."], "caution": "Some of these results are doubtful; see the notes after them.", "structure": {"cell": {"a": 5.322, "b": 7.369, "c": 7.601, "alpha": 102.76, "beta": 91.21, "gamma": 94.46}, "sites": [["Ba", "1a", 0, 0, 0], ["Ba", "1a", 0.4129, 0.5505, 0.8628], ["Cu", "1a", 0.0173, 0.1288, 0.5338], ["Mn", "1a", 0.4035, 0.3915, 0.3358], ["P", "1a", 0.4991, 0.9597, 0.3369], ["P", "1a", 0.5107, 0.0409, 0.7167], ["P", "1a", 0.9115, 0.5079, 0.1422], ["P", "1a", 0.927, 0.5928, 0.535], ["O", "1a", 0.1151, 0.4438, 0.5311], ["O", "1a", 0.1333, 0.3852, 0.1252], ["O", "1a", 0.2867, 0.1626, 0.7245], ["O", "1a", 0.2964, 0.1042, 0.3477], ["O", "1a", 0.4395, 0.7936, 0.1873], ["O", "1a", 0.4827, 0.894, 0.5247], ["O", "1a", 0.5008, 0.9324, 0.863], ["O", "1a", 0.6582, 0.5093, 0.5462], ["O", "1a", 0.6612, 0.3898, 0.1302], ["O", "1a", 0.7632, 0.0598, 0.3359], ["O", "1a", 0.7642, 0.1561, 0.721], ["O", "1a", 0.9219, 0.6285, 0.0049], ["O", "1a", 0.9416, 0.6474, 0.3389], ["O", "1a", 0.9991, 0.7686, 0.6731]], "relaxed_in": "r²SCAN+U (U = 1.7 eV on Mn)", "starting_structure": "a calculated one from the Materials Project", "slab": {"atoms": 132, "thickness_A": 21.5, "surface_cell": {"a": 9.19, "b": 9.37, "gamma": 110.0}}}, "values": {"mean_surface_energy_J_per_m2": null, "ionisation_energy_eV": null, "electron_affinity_eV": null}, "ground_state": {"method": "r²SCAN+U", "program": "dft", "energy_above_hull_meV_per_atom": 5, "magnetic_order": "antiferromagnetic"}, "notes_on_the_results": {"notes": ["As cut, the slab has an electric field inside, from a polar cut or from charge that passes between its sides, and it wasn't relaxed. Another termination of this face needn't have one. Such a field tilts a slab's levels, and makes its energy depend on its thickness. So its figures are unreliable, and none is given as a value.", "The remaining notes are on the crystal's structure and ground state.", "The crystal has moments on Cu, which has no U, and in our tests on such compounds the gap in r²SCAN+U was typically a third of HSE06's."], "on_the_method": {"known_error": "None applies, since it gives no value."}}, "run_times": {"this_property": ["The learned potential PET-OMat, first guess at the structure, which DFT may not use (44 atoms): 19 s on 4 vCPUs (AMD EPYC).", "The learned potential PET-OMat, screening and relaxations of candidate slabs, 2 runs: 8.1 min (at most 96 atoms, 7 faces) and 13 min (at most 200 atoms, 8 faces) on 16 vCPUs (AMD EPYC).", "r²SCAN+U single point, 6 runs (spin-polarised): from 2.1 min (44 atoms, 60 k-points) to 25 min (132 atoms, 36 k-points, cell with vacuum) on 16 vCPUs (Intel Xeon), summing to 75 min.", "r²SCAN+U single point with band energies, 2 runs (44 atoms, bands at 1 k-point, spin-polarised): 39 s (3×3×3 k-mesh) and 69 s (36 k-points) on 16 vCPUs (Intel Xeon).", "HSE06 single point with band energies (44 atoms, 3×3×3 k-mesh, bands at 3 k-points, spin-polarised): 4.8 min on 32 vCPUs (Intel Xeon).", "Together these used 29 vCPU-hours.", "These runs were for 2 cuts of its faces together."]}}